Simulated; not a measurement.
{"series": "Molecular crystals with B bonded to Cl, N, and no metal", "what_changes": "the molecule", "about": "These values are gathered from the members' own records, and the series may have further members that aren't given here. A pair of members is compared in the methods that have both. The methods disagree on it if two put it in opposite orders, each by more than any stated margin, and it's otherwise too close to tell if one is within that margin. Signs are counted likewise. A percentage is null where the mean size is within the margin. Agreement between methods doesn't show that they're right.", "quantities": [{"quantity": "the static energy of sublimation, in kJ/mol", "methods_and_checks": ["Plane-wave PAW DFT in VASP 6.6.1, at 520 eV, without spin–orbit coupling. rev-vdW-DF2 relaxed the crystal, with its cell and in its starting symmetry unless a mode at Γ proved clearly unstable, and the free molecule. r²SCAN-D4, r²SCAN+rVV10 and, in all but the dearest crystals, PBE0-D4 are single points on those structures. The compound is taken to stay this crystal and to evaporate whole: melting, other crystal forms, the loss of a ligand and decomposition weren't calculated, so a value doesn't show that it can be sublimed. In a check against measurements, rev-vdW-DF2 met our marks for enthalpies and temperatures, but missed our mark for changes between like compounds. They're mostly halides, carbonyls, cyclopentadienyls and β-diketonates, with no amide or alkoxide. Some vibrations, single points and gases' shapes were redone after its first scores. On 69 measured crystals the enthalpy's mean error was 13% in rev-vdW-DF2, 13% in r²SCAN-D4, 19% in r²SCAN+rVV10 and 11% in PBE0-D4, with biases of +8%, +3%, +17% and +3%. Part of that is the measurements', as two of one compound differ by 13% on average, in the 39 that have several. In rev-vdW-DF2 the change between 92 like pairs was off by 14 kJ/mol (81% of its mean size), with the right sign in 40 of the 53 changes of 10 kJ/mol or more. On 29, the kelvins at which a measured pressure is reached were off by 8%, 12%, 8% and 12%, in that order of methods, and the pressures by a mean 1.0, 1.6, 1.0 and 1.7 powers of ten. For the 16 metal-organics, hypothetical packings included, log10 of the calculated pressure over the measured one averaged +1.2, +1.9, +0.1 and +2.4, and 9 M(acac)3's entropies of sublimation were 12 to 20% too high, which r²SCAN+rVV10's high enthalpies offset. Hypothetical packings were off by 24% in 25 enthalpies and 15% in 6 temperatures, in rev-vdW-DF2. The worst temperature, ZrBr4's, was off by -44%."], "members": [{"member": "C2H9B3Cl2N4 (CN(C)B1NB(Cl)NB(Cl)N1) in P-1, COD 2213317", "note": "Free C2H9B3Cl2N4 has 1 mode under 15 cm⁻¹ in size. Unless it's only a group's turning, such a mode swings too far in the harmonic model, and each may overstate the pressure two to four times.", "rev-vdW-DF2": 99.7, "r²SCAN-D4": 92.4, "r²SCAN+rVV10": 102.8, "PBE0-D4": 90.1}, {"member": "C3H9B3Cl3N3 (CN1B(Cl)N(C)B(Cl)N(C)B1Cl) in P-1, COD 2216154", "rev-vdW-DF2": 101.6, "r²SCAN-D4": 89.3, "r²SCAN+rVV10": 102.5, "PBE0-D4": 88.3}, {"member": "C7H21B3ClN5 (CN(C)B1N(C)B(Cl)N(C)B(N(C)C)N1C) in P2_1/c, COD 2237358", "rev-vdW-DF2": 116.3, "r²SCAN-D4": 104.1, "r²SCAN+rVV10": 119.3, "PBE0-D4": 95.2}, {"member": "B3N3Cl6 (ClB1N(Cl)B(Cl)N(Cl)B(Cl)N1Cl) in R3, COD 2105409", "note": "A second DFT program, our DFT code, repeated 44 early crystals' static energies on the same structures. It differed by a mean 1.5% in r²SCAN+rVV10, but was always lower in rev-vdW-DF2: by 4 to 7% for compounds with carbon, and by up to 18% for halides.", "rev-vdW-DF2": 107.7, "r²SCAN-D4": 95.2, "r²SCAN+rVV10": 110.4, "PBE0-D4": 97.7}, {"member": "B3N9Cl6 (N#[N+]N1[B-](Cl)(Cl)N([N+]#N)[B-](Cl)(Cl)N([N+]#N)[B-]1(Cl)Cl) in P2_1/c, COD 1510895", "note": "Free B3N9Cl6 has 1 mode under 15 cm⁻¹ in size. Unless it's only a group's turning, such a mode swings too far in the harmonic model, and each may overstate the pressure two to four times. A second DFT program, our DFT code, repeated 44 early crystals' static energies on the same structures. It differed by a mean 1.5% in r²SCAN+rVV10, but was always lower in rev-vdW-DF2: by 4 to 7% for compounds with carbon, and by up to 18% for halides.", "rev-vdW-DF2": 102.7, "r²SCAN-D4": 90.4, "r²SCAN+rVV10": 107.0, "PBE0-D4": 95.2}], "agreement": {"margin": 2.0, "all methods": {"on_each_member's_sign": {"agree": 5, "disagree": 0}, "on_each_pair's_order": {"agree": 5, "disagree": 1, "too_close_to_tell": 4}}, "r²SCAN-D4 against rev-vdW-DF2": {"on_each_member's_sign": {"agree": 5, "disagree": 0}, "on_each_pair's_order": {"agree": 7, "disagree": 0, "too_close_to_tell": 3}, "mean_difference": -11.3, "mean_absolute_difference_as_percent_of_the_mean_size": 10.7, "mean_absolute_difference_in_changes_between_members_as_percent_of_their_mean_size": 26.7}, "r²SCAN+rVV10 against rev-vdW-DF2": {"on_each_member's_sign": {"agree": 5, "disagree": 0}, "on_each_pair's_order": {"agree": 8, "disagree": 0, "too_close_to_tell": 2}, "mean_difference": 2.8, "mean_absolute_difference_as_percent_of_the_mean_size": 2.7, "mean_absolute_difference_in_changes_between_members_as_percent_of_their_mean_size": 18.3}, "PBE0-D4 against rev-vdW-DF2": {"on_each_member's_sign": {"agree": 5, "disagree": 0}, "on_each_pair's_order": {"agree": 6, "disagree": 1, "too_close_to_tell": 3}, "mean_difference": -12.3, "mean_absolute_difference_as_percent_of_the_mean_size": 11.6, "mean_absolute_difference_in_changes_between_members_as_percent_of_their_mean_size": 78.6}}}, {"quantity": "the temperature at which the crystal's vapour pressure is 133 Pa, in K", "methods_and_checks": ["Plane-wave PAW DFT in VASP 6.6.1, at 520 eV, without spin–orbit coupling. rev-vdW-DF2 relaxed the crystal, with its cell and in its starting symmetry unless a mode at Γ proved clearly unstable, and the free molecule. r²SCAN-D4, r²SCAN+rVV10 and, in all but the dearest crystals, PBE0-D4 are single points on those structures. The compound is taken to stay this crystal and to evaporate whole: melting, other crystal forms, the loss of a ligand and decomposition weren't calculated, so a value doesn't show that it can be sublimed. Every method shares rev-vdW-DF2's harmonic vibrations. The crystal has no thermal expansion or disorder, which overstates the entropy of sublimation and the pressure. The gas is ideal, with one conformer and any mirror image. Above its melting point the real pressure is the liquid's, which is lower. In a check against measurements, rev-vdW-DF2 met our marks for enthalpies and temperatures, but missed our mark for changes between like compounds. They're mostly halides, carbonyls, cyclopentadienyls and β-diketonates, with no amide or alkoxide. Some vibrations, single points and gases' shapes were redone after its first scores. On 69 measured crystals the enthalpy's mean error was 13% in rev-vdW-DF2, 13% in r²SCAN-D4, 19% in r²SCAN+rVV10 and 11% in PBE0-D4, with biases of +8%, +3%, +17% and +3%. Part of that is the measurements', as two of one compound differ by 13% on average, in the 39 that have several. In rev-vdW-DF2 the change between 92 like pairs was off by 14 kJ/mol (81% of its mean size), with the right sign in 40 of the 53 changes of 10 kJ/mol or more. On 29, the kelvins at which a measured pressure is reached were off by 8%, 12%, 8% and 12%, in that order of methods, and the pressures by a mean 1.0, 1.6, 1.0 and 1.7 powers of ten. For the 16 metal-organics, hypothetical packings included, log10 of the calculated pressure over the measured one averaged +1.2, +1.9, +0.1 and +2.4, and 9 M(acac)3's entropies of sublimation were 12 to 20% too high, which r²SCAN+rVV10's high enthalpies offset. Hypothetical packings were off by 24% in 25 enthalpies and 15% in 6 temperatures, in rev-vdW-DF2. The worst temperature, ZrBr4's, was off by -44%."], "members": [{"member": "C2H9B3Cl2N4 (CN(C)B1NB(Cl)NB(Cl)N1) in P-1, COD 2213317", "note": "Free C2H9B3Cl2N4 has 1 mode under 15 cm⁻¹ in size. Unless it's only a group's turning, such a mode swings too far in the harmonic model, and each may overstate the pressure two to four times.", "rev-vdW-DF2": 364.0, "r²SCAN-D4": 336.0, "r²SCAN+rVV10": 376.0, "PBE0-D4": 327.0}, {"member": "C3H9B3Cl3N3 (CN1B(Cl)N(C)B(Cl)N(C)B1Cl) in P-1, COD 2216154", "rev-vdW-DF2": 379.0, "r²SCAN-D4": 331.0, "r²SCAN+rVV10": 383.0, "PBE0-D4": 327.0}, {"member": "B3N3Cl6 (ClB1N(Cl)B(Cl)N(Cl)B(Cl)N1Cl) in R3, COD 2105409", "note": "A second DFT program, our DFT code, repeated 44 early crystals' static energies on the same structures. It differed by a mean 1.5% in r²SCAN+rVV10, but was always lower in rev-vdW-DF2: by 4 to 7% for compounds with carbon, and by up to 18% for halides.", "rev-vdW-DF2": 400.0, "r²SCAN-D4": 351.0, "r²SCAN+rVV10": 411.0, "PBE0-D4": 361.0}, {"member": "B3N9Cl6 (N#[N+]N1[B-](Cl)(Cl)N([N+]#N)[B-](Cl)(Cl)N([N+]#N)[B-]1(Cl)Cl) in P2_1/c, COD 1510895", "note": "Free B3N9Cl6 has 1 mode under 15 cm⁻¹ in size. Unless it's only a group's turning, such a mode swings too far in the harmonic model, and each may overstate the pressure two to four times. A second DFT program, our DFT code, repeated 44 early crystals' static energies on the same structures. It differed by a mean 1.5% in r²SCAN+rVV10, but was always lower in rev-vdW-DF2: by 4 to 7% for compounds with carbon, and by up to 18% for halides.", "rev-vdW-DF2": 331.0, "r²SCAN-D4": 289.0, "r²SCAN+rVV10": 346.0, "PBE0-D4": 306.0}], "agreement": {"margin": 5.0, "all methods": {"on_each_member's_sign": {"agree": 4, "disagree": 0}, "on_each_pair's_order": {"agree": 5, "disagree": 0, "too_close_to_tell": 1}}, "r²SCAN-D4 against rev-vdW-DF2": {"on_each_member's_sign": {"agree": 4, "disagree": 0}, "on_each_pair's_order": {"agree": 5, "disagree": 0, "too_close_to_tell": 1}, "mean_difference": -41.8, "mean_absolute_difference_as_percent_of_the_mean_size": 11.3, "mean_absolute_difference_in_changes_between_members_as_percent_of_their_mean_size": 31.1}, "r²SCAN+rVV10 against rev-vdW-DF2": {"on_each_member's_sign": {"agree": 4, "disagree": 0}, "on_each_pair's_order": {"agree": 6, "disagree": 0}, "mean_difference": 10.5, "mean_absolute_difference_as_percent_of_the_mean_size": 2.8, "mean_absolute_difference_in_changes_between_members_as_percent_of_their_mean_size": 15.3}, "PBE0-D4 against rev-vdW-DF2": {"on_each_member's_sign": {"agree": 4, "disagree": 0}, "on_each_pair's_order": {"agree": 5, "disagree": 0, "too_close_to_tell": 1}, "mean_difference": -38.2, "mean_absolute_difference_as_percent_of_the_mean_size": 10.4, "mean_absolute_difference_in_changes_between_members_as_percent_of_their_mean_size": 37.4}}}]}